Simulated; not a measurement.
{"series": "N in place of O, in a stack of amorphous SiO₂ between Mo(110) electrodes with 1.8 more O per nm², by its depth", "what_changes": "its depth", "about": "These values are gathered from the members' own records, and the series may have further members that aren't given here. A pair of members is compared in the methods that have both. The methods disagree on it if two put it in opposite orders, each by more than any stated margin, and it's otherwise too close to tell if one is within that margin. Signs are counted likewise. A percentage is null where the mean size is within the margin. Agreement between methods doesn't show that they're right.", "quantities": [{"quantity": "the formation energy at the electrode's Fermi level, with atoms from their elements, in eV", "methods_and_checks": ["Plane-wave PAW DFT, with waves that fade out about a cutoff of 510 eV and end at 561, a shifted 2×2×1 k-mesh and 0.2 eV of Gaussian smearing, extrapolated to none. The meta-GGA r²SCAN relaxed all the atoms, and so did the screened hybrid HSE06 for a defect that was put over 3.5 Å into the oxide. The other values, with the meta-GGA LAK's and the GGA PBEsol's, are single points on r²SCAN's structures. Each functional's last run had a search for lower electronic states, and a free spin unless a note says otherwise. A hybrid gives the oxide the widest gap of these, and is the least suited to the metal. Against 10 measured barriers for electrons, in stacks with stoichiometric interfaces, HSE06 was 1.34 eV off on average (42% of their size), mostly too low. That failed our check, as it did no better between like cases than predicting no change. Against 8 measured barriers for electrons, in stacks with oxidised interfaces, HSE06 was 0.80 eV off on average (25% of their size), mostly too low. That failed our check, as it did no better between like cases than predicting no change. A defect's shift of the barrier had the measured sign in 9 of 9 cases in HSE06, as a median over sites, though 7 of those medians were under 0.1 eV. No formation energy or size of a shift was checked. The members also differ in their sites' own bonding. The cell is neutral, so any charge on the defect comes from the electrodes, whose Fermi level sets it. Every value is for this cell's 8.9 × 10¹³ defects per cm², with no correction to a lone defect. Inside the oxide that density favours smaller charges, lowers a positive defect's levels and raises a negative one's. No value has vibrations or temperature. "], "members": [{"member": "1.5 Å from the electrode's outer plane at interface 1, where O193 had two Mo and one Si", "note": "In r²SCAN the bonding also changed over 5 Å from the defect (Mo7–O154 and Mo11–O122), which is particular to this model, and the bands' shifts include that dipole. ", "HSE06": 1.79, "LAK": 1.92, "r²SCAN": 1.93, "PBEsol": 1.81}, {"member": "4.7 Å from the electrode's outer plane at interface 1, in the amorphous SiO₂, where O118 had two Si", "note": "Its charge state is −1 in HSE06, LAK and r²SCAN. In HSE06 and r²SCAN the bonding also changed over 5 Å from the defect (Mo70–O208, Mo7–O154, Mo11–O122 and Mo76–O193), which is particular to this model, and the bands' shifts include that dipole. Atoms there moved by up to 0.9 Å, so in another cell the energy could differ by half an eV or more. ", "HSE06": 4.01, "LAK": 3.83, "r²SCAN": 4.0}, {"member": "8.9 Å from the electrode's outer plane at interface 1, in the amorphous SiO₂, where O148 had two Si", "note": "Its charge state is −1 in HSE06, LAK and r²SCAN. In HSE06 and r²SCAN the bonding also changed over 5 Å from the defect (Mo70–O208, Mo70–O207, Mo7–O154 and Mo11–O122), which is particular to this model, and the bands' shifts include that dipole. Atoms there moved by up to 0.9 Å, so in another cell the energy could differ by half an eV or more. By a continuum model that is good to about a factor of two, with a charge of −1 its periodic copies raise the formation energy by roughly 0.3 eV, against a lone defect's between the same electrodes.", "HSE06": 4.55, "LAK": 4.38, "r²SCAN": 4.51}], "agreement": {"margin": 0.05, "all methods": {"on_each_member's_sign": {"agree": 3, "disagree": 0}, "on_each_pair's_order": {"agree": 3, "disagree": 0}}, "LAK against HSE06": {"on_each_member's_sign": {"agree": 3, "disagree": 0}, "on_each_pair's_order": {"agree": 3, "disagree": 0}, "mean_difference": -0.0733, "mean_absolute_difference_as_percent_of_the_mean_size": 4.6, "mean_absolute_difference_in_changes_between_members_as_percent_of_their_mean_size": 11.2}, "r²SCAN against HSE06": {"on_each_member's_sign": {"agree": 3, "disagree": 0}, "on_each_pair's_order": {"agree": 3, "disagree": 0}, "mean_difference": 0.03, "mean_absolute_difference_as_percent_of_the_mean_size": 1.8, "mean_absolute_difference_in_changes_between_members_as_percent_of_their_mean_size": 6.5}}}]}